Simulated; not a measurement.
{"formula": "Sc2Pd2Ge3", "space_group": "Cmcm", "property": "optical response and colour of a metal", "method": {"name": "r²SCAN", "program": "dft", "known_error": "In our tests on 21 metals, its reflectance near 633 nm missed the measured one by 4 percentage points in the median, but by 19 to 28 in copper, TiN and AuAl₂, and in an earlier test by 38 in VN."}, "notes": ["The spectrum is that of independent particles, without local fields or spin–orbit coupling. The free electrons' damping isn't calculated, but taken as 0.1 eV. The transitions between bands are smeared by 0.1 eV, and their lifetimes, which would smooth peaks and dips, are left out.", "A reflectance is a flat surface's at normal incidence, and the colour is that of its mirror reflection in daylight. They and ε are means over polarisations. The film is free-standing and has that mean ε, and the sunlight is AM1.5G. The sphere is far smaller than the wavelength, and a value for a range is a mean over photon energy.", "The lowest plasmon is taken as the first energy at which ε₁ rises through zero with an ε₂ under 2, or under 5 if that zero is sharp. The strongest peak of energy loss can lie far higher. Over 8 eV ε₁ often grazes zero, so the plasmon can be many eV wide, and another zero could have counted. Its energy hasn't been tested against measurement."], "values": {"unscreened_plasma_energy_of_free_electrons_eV": 2.56, "least_unscreened_plasma_energy_over_polarisations_eV": 2.03, "polarisation_of_plasmon_and_onset": "along a", "lowest_plasmon_eV": 15.77, "interband_onset_eV": null, "reflectance_percent": {"450 nm": 50, "550 nm": 50, "633 nm": 50, "650 nm": 51}, "permittivity_at_633_nm": {"ε1": 4.7, "ε2": 21}, "interband_ε2": {"0.5 eV": 38, "0.75 eV": 26, "1 eV": 24, "1.25 eV": 23, "1.5 eV": 25, "2 eV": 21, "3 eV": 15, "5 eV": 8.3}, "colour_CIELAB": {"L*": 76, "a*": 0, "b*": 0, "C*": 0}, "sunlight_absorbed_by_an_opaque_piece_percent": 47, "daylight_through_a_10_nm_film_percent": 23, "width_of_hyperbolic_range_eV": 0.0, "absorption_of_a_small_sphere_in_water_um2_per_um3": {"400 to 700 nm": 13, "700 to 1350 nm": 5.0}, "mean_interband_ε2_from_800_to_2500_nm": 25}, "structure": {"cell": {"a": 4.027, "b": 17.623, "c": 6.926}, "sites": [["Sc", "4c", 0, 0.0525, 0.25], ["Sc", "4c", 0, 0.8462, 0.25], ["Pd", "8f", 0, 0.306, 0.5472], ["Ge", "4c", 0, 0.224, 0.25], ["Ge", "8f", 0, 0.4372, 0.0675]], "relaxed_in": "r²SCAN", "starting_structure": "a calculated one from the Alexandria database"}, "ground_state": {"method": "r²SCAN", "program": "dft", "energy_above_hull_meV_per_atom": 64, "magnetic_order": "none"}, "notes_on_the_results": {"notes": ["The free electrons' plasma energy is 2.56 eV (3.2 along a, 2.2 along b and 2.0 along c). The plasmon is given for light polarised along a, where the crystal conducts best. That polarisation's ε₁ first rises through zero at 1.17 eV, but with an ε₂ of 18 that is too damped to count as a plasmon. The lowest zero that is sharp, or has little loss, is the plasmon at 15.77 eV.", "For light polarised along a, the ε₂ of the transitions between bands is already over 1 at 0.3 eV, the lowest energy that is looked at, so no onset is given. A clear window, in which it stays under 1 just above the plasmon, is looked for only where the plasmon lies under 5 eV.", "At 633 nm, by axis, ε is 3.6 + 12i along a, 8.3 + 21i along b and 2.1 + 30i along c. Depending on the polarisation, it reflects 42% along a, 50% along b and 59% along c, a contrast of 17 points.", "The absorption of a small sphere of it in water has no strong, clear peak between 0.5 and 5 eV, but rises to 60 μm² per μm³ by 5 eV. The sphere's plasmon needs ε₁ near −3.5 and a small ε₂.", "From 2.04 eV to 4.01 eV, ε₁ is negative for one polarisation and positive for another, and that is the widest of several such stretches. But to count as hyperbolic it has to be larger in size than ε₂ in both, and no such range is 0.05 eV wide. Within that stretch it comes nearest at 2.36 eV, where ε is 6.4 + 14i along a, 8.2 + 24i along b and −3.5 + 20i along c."]}, "run_times": {"this_property": ["r²SCAN single point with independent-particle optics (14 atoms, 240 k-points, 120-point k-mesh for the optics, 214 bands, k·p interpolation between the k-points): 3.7 min on 4 vCPUs (Intel Xeon)."]}}